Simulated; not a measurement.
{"formula": "Ni2(SO4)3", "space_group": "R-3", "property": "effective masses", "method": {"name": "r²SCAN+U without spin–orbit coupling or phonons, as the bare bands' conductivity masses, averaged over each edge's carriers at 300 K", "program": "The DFT code and BoltzTraP2 26.3.1"}, "notes": ["A carrier's mass is the harmonic mean over directions.", "The distance to the next band is the least at one k-point, among the states within 0.1 eV of the edge.", "The moments are held in their order, which a real crystal may have lost at 300 K. Another order, even of nearly the same energy, can halve or double a heavy mass.", "These masses can depend strongly on the U, and with the same U two codes differed by a quarter in one of our tests. Real carriers in such a crystal may hop as small polarons, which are left out.", "Coordinates of k are in the reciprocal axes of the conventional cell.", "The remaining notes are on the crystal's structure and ground state.", "In our tests on oxides of divalent Mn or Ni, the gap in r²SCAN with a U was mostly too narrow, by up to 1.8 eV.", "r²SCAN+U can choose the wrong magnetic order, or give one to a crystal that really has none."], "caution": "Some of these results are doubtful; see the notes after them.", "structure": {"cell": {"a": 8.071, "c": 22.181}, "sites": [["Ni", "6c", 0, 0, 0.1417], ["Ni", "6c", 0, 0, 0.3451], ["S", "18f", 0.0079, 0.2955, 0.2509], ["O", "18f", 0.0178, 0.2166, 0.193], ["O", "18f", 0.0457, 0.8293, 0.0849], ["O", "18f", 0.0884, 0.8588, 0.7022], ["O", "18f", 0.0987, 0.8708, 0.3981]], "relaxed_in": "r²SCAN+U (U = 2.4 eV on Ni)", "starting_structure": "a calculated one from the Materials Project"}, "values": {"electron_mass_mₑ": 9.3, "electron_masses_by_direction_mₑ": {"in the ab plane": 9.3, "along c": 9.2}, "electron_density_of_states_mass_mₑ": 13, "effective_density_of_conduction_states_at_300_K_per_cm3": 1.1e+21, "conduction_bottom_at": "zone-boundary point k = (0.5, 0, 0.5)", "distance_to_the_next_conduction_band_of_its_spin_eV": 0.0, "hole_mass_mₑ": 7.7, "hole_masses_by_direction_mₑ": {"in the ab plane": 9.4, "along c": 5.7}, "hole_density_of_states_mass_mₑ": 13, "effective_density_of_valence_states_at_300_K_per_cm3": 1.2e+21, "valence_top_at": "zone-boundary point k = (0.5, 0, 0.5)", "distance_to_the_next_valence_band_of_its_spin_eV": 0.0}, "ground_state": {"method": "r²SCAN+U", "program": "dft", "energy_above_hull_meV_per_atom": 79, "magnetic_order": "antiferromagnetic"}, "notes_on_the_results": {"notes": ["The gap of these bands, 0.45 eV, is well under HSE06's, 1.03, but HSE06 can overstate the gaps of such compounds, so either may be the nearer.", "The real crystal may be a metal, without these band edges.", "The remaining notes are on the crystal's structure and ground state.", "Learned potentials relaxed some other structures of this formula and put them higher, and DFT didn't calculate them, so one may still be lower."], "on_the_method": {"known_error": "We have no test on magnets or on bands as narrow as its electrons' and holes', whose masses depend strongly on the functional and the U, and whose real carriers often hop as small polarons."}}, "run_times": {"this_property": ["r²SCAN+U single point with band energies, 5 runs (34 atoms, 100 k-points, spin-polarised): from 64 s (bands at 23 k-points) to 4.2 min (bands at 320 k-points) on 16 vCPUs (AMD EPYC), summing to 13 min.", "BoltzTraP2, band interpolation and Boltzmann transport (34 atoms, 22 bands, 243 irreducible k-points): 9 s on 4 vCPUs (AMD EPYC).", "Together these used 3.5 vCPU-hours."]}}